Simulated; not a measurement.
{"fragment": "CH3CHNCH3", "formula": "C3H7N", "face": "NiAl(100)", "about": "Part of a network of reactions for the thermal atomic layer deposition of NiAl on itself. The slab was cut from the crystal at rev-vdW-DF2's lattice (a = 2.881 Å), and is 8.6 Å thick, with its lowest 57% of atoms held and Al outermost. In rev-vdW-DF2 its surface energy is 26% above that of the lowest face that was tried, (110), at chemical potentials midway between those of the film's equilibria with its two neighbouring solids. In rev-vdW-DF2's tests of this slab with Cl, CO and an adatom, a finer k-mesh than the energies' moved an energy of adsorption by up to 0.02 eV (1.4%), a wider cell (where the site was the same) by 0.007 eV (0.4%), and more held layers by 0.03 eV (1.9%), where the percentages are of those energies' mean size.", "method": "Plane-wave PAW DFT. rev-vdW-DF2 made the structures and vibrations, from starts that learned potentials proposed, and r²SCAN+rVV10, optB88-vdW and RPBE are single points on those structures. optB88-vdW is close kin to rev-vdW-DF2, so their agreement shows little, and RPBE has no dispersion, so it binds large fragments too weakly. A star marks what is adsorbed. Each fragment is alone in its cell on a clean face, where a film that grows is crowded and rough. Energies are electronic, with no zero-point energy unless they say so. The slab is Al48Ni36, with its lowest 48 atoms held, in a cell of 1.00 nm² by 25 Å, with a dipole correction. Its k-mesh is 2×2 shifted for structures and 3×3 shifted for energies, which are extrapolated from a Gaussian smearing of 0.2 eV. Each energy had a search for lower electronic states. rev-vdW-DF2's also tested for a magnet, and the other methods have spin only where it found one. Free molecules and solids were relaxed in rev-vdW-DF2 too, in cells and meshes of their own, and each method has one cutoff for them and the slab. Atoms count as bonded within 1.22 times the sum of their covalent radii plus 0.1 Å, and hollows of different stacking aren't told apart. Wavenumbers are with the slab held still, so by the reduced mass the stretch of a bond to one of its atoms is too low, by up to about half where that atom is much the lighter.", "search": "The learned potential PET-MAD relaxed 112 starts, which were made by docking it at random sites. It then tried 64 changes to the lowest. Another learned potential relaxed 144 more starts. DFT relaxed 4 of the proposed structures.", "known_errors": ["Against 9 binding energies of H, O and small molecules on Ru, Rh and Ir, derived from measurements, the mean absolute error was 0.33 eV (29% of the mean size) in rev-vdW-DF2, 0.49 (43%) in r²SCAN+rVV10, 0.33 (29%) in optB88-vdW and 0.29 (25%) in RPBE. In rev-vdW-DF2, all of them were too strong. RPBE's error is mostly that of NH₃ and two alkanes, which it binds too weakly or not at all. In rev-vdW-DF2, 7 differences between them of over 0.2 eV (0.61 on average) were 25% off, and 100% had the right sign. So rev-vdW-DF2 missed our pass mark (0.2 eV and 25%, with differences under 50% off and 85% right in sign). Trends between faces are barely tested. No measured case had a halogen, a precursor or a large ligand, or was on Mo or a compound.", "A random 75 early fragments were searched again, about three times as hard and from another seed. In rev-vdW-DF2 that found a state over 0.1 eV lower (3% of a mean formation energy) in 6 of them, by at most 0.8 eV. The larger ones among them had had about 50 to 65 starts on PET-MAD, where later ones have 112."], "first_starts_that_became_something_else_on_PET-MAD": {"CH3CNCH3* + H*": 1}, "adsorption_energy_eV": {"reaction": "CH3CHNCH3(g) → CH3CHNCH3*", "rev-vdW-DF2": -2.46, "r²SCAN+rVV10": -2.66, "optB88-vdW": -2.55, "RPBE": -1.4, "range": "1.26 eV, 56% of their mean size (0.20 eV without RPBE)", "signs": "agree"}, "formation_energy_eV": {"reaction": "3 CH4(g) + NH3(g) → CH3CHNCH3* + 4 H2(g)", "rev-vdW-DF2": 0.99, "r²SCAN+rVV10": 1.25, "optB88-vdW": 0.86, "RPBE": 2.4, "range": "1.54 eV, 112% of their mean size (0.39 eV without RPBE)", "signs": "agree"}, "desorption": {"about": "Whole, by detailed balance with an ideal gas, assuming that every collision sticks with no barrier, on 15 sites a nm². It may react sooner. The adsorbate's atoms vibrate harmonically on a rigid slab, with imaginary modes and those under 50 cm⁻¹ raised to that, which understates the entropy of what is loosely bound.", "°C": [200, 300, 400], "rev-vdW-DF2_zero_point_change_on_adsorbing_eV": 0.03, "free_energy_of_adsorption_at_10_Pa_eV": {"rev-vdW-DF2": [-1.07, -0.78, -0.5], "r²SCAN+rVV10": [-1.26, -0.98, -0.7], "optB88-vdW": [-1.16, -0.87, -0.59], "RPBE": [-0.01, 0.27, 0.56]}, "log10_rate_constant_per_s": {"rev-vdW-DF2": [-7.3, -2.9, 0.2], "r²SCAN+rVV10": [-9.4, -4.6, -1.3], "optB88-vdW": [-8.3, -3.7, -0.5], "RPBE": [3.9, 6.4, 8.1], "range": [13.3, 11.0, 9.4], "range_without_RPBE": [2.1, 1.7, 1.5]}}, "in_rev-vdW-DF2": {"bonded": "C to 1 Al; N to 2 Al", "bonds_to_the_slab_Å": {"C5–Al(s)": [2.09], "N7–Al(s)": [1.98, 2.08]}, "own_bonds_Å": {"C1–C5": 1.52, "C5–N7": 1.52, "N7–C8": 1.48}, "bader_charge_e": -1.6, "bader_charges_e": {"C1": 0.01, "C5": -0.33, "N7": -1.48, "C8": 0.29}, "work_function_eV": {"clean": 4.22, "with_it": 3.71}, "largest_move_of_a_slab_atom_Å": 0.28, "wavenumbers_cm-1": "91 124 149 187 217 242 282 318 347 502 574 759 902 974 1015 1048 1086 1108 1161 1289 1346 1386 1396 1425 1439 1448 2809 2858 2899 2931 2964 2977 2992", "poses_and_their_eV_above_it_on_the_structures_mesh": [["C to 1 Al; N to 2 Al", 0.0], ["C to 1 Al; N to 2 Al", 0.05]], "structure_Å": "C1 0.00 0.00 2.74; H2 -0.26 -1.04 2.99; H3 -0.89 0.44 2.24; H4 0.12 0.56 3.69; C5 1.24 0.04 1.86; H6 2.09 -0.38 2.44; N7 1.67 1.46 1.50; C8 2.13 2.20 2.70; H9 1.30 2.38 3.40; H10 2.93 1.65 3.22; H11 2.53 3.18 2.39; Al(s) 1.19 -1.08 0.10; Al(s) 2.88 1.20 -0.03; Al(s) 0.59 2.55 0.09"}, "run_times": ["a search for a fragment's poses with the learned potential PET-MAD (95 atoms): 741 s on 16 vCPUs (Intel Xeon).", "relaxations with a learned potential, and not DFT (95 atoms): 18 s on one shared H100.", "rev-vdW-DF2 relaxation of a slab, 5 runs (84 to 95 atoms): 53 to 312 s each on 16 vCPUs (AMD EPYC, Intel Xeon).", "rev-vdW-DF2 single point on a slab, with a search for lower electronic states, 3 runs (84 to 95 atoms): 25 to 516 s each on 16 vCPUs (AMD EPYC, Intel Xeon).", "r²SCAN+rVV10 single point on a slab, with a search for lower electronic states, 2 runs (84 to 95 atoms): 123 to 214 s each on 16 vCPUs (AMD EPYC, Intel Xeon).", "optB88-vdW single point on a slab, with a search for lower electronic states, 2 runs (84 to 95 atoms): 37 to 65 s each on 16 vCPUs (AMD EPYC, Intel Xeon).", "RPBE single point on a slab, with a search for lower electronic states, 2 runs (84 to 95 atoms): 58 to 69 s each on 16 vCPUs (Intel Xeon).", "rev-vdW-DF2 force constants of an adsorbate by finite differences in the DFT code, 2 runs (95 atoms): 366 to 998 s each on 16 vCPUs (AMD EPYC, Intel Xeon)."]}